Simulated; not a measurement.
{"formula": "Sc2Cr4Ni3C3", "space_group": "C2/c", "property": "Bader charges", "method": {"name": "r²SCAN, with Bader's analysis of the density", "program": "our DFT code", "known_error": "In our tests on over 100 crystals, our DFT code's and VASP's mean charges of an element differed by 0.01 e in the median, and by about 0.3 e at most, in perchlorates, where our DFT code's match a calculation with all the electrons."}, "notes": ["A Bader charge is not an oxidation state: in a salt it's usually smaller, and in an alloy it also counts how the atoms share the space.", "Our own script averages the atoms' charges, and gives any maximum of the density on a bond between two like atoms of a non-metal or metalloid to those atoms.", "Electrons between the atoms, as in an electride, count as an atom's unless the density has a maximum there.", "The remaining notes are on the crystal's structure and ground state.", "r²SCAN puts the magnetic metals Cr, Fe and Co too low in energy beside many of their compounds, so one that has been made can seem unstable, most of all where that element is among its competing phases.", "r²SCAN can give a metal moments that are too large, or that the real one lacks, and can choose the wrong order."], "values": {"mean_charges_e": {"Sc": 1.65, "Cr": 0.96, "Ni": -0.79, "C": -1.58}, "mean_basin_volumes_Å3": {"Sc": 9.9, "Cr": 9.6, "Ni": 15.6, "C": 10.7}}, "structure": {"cell": {"a": 8.754, "b": 5.068, "c": 12.722, "beta": 103.89}, "sites": [["Sc", "8f", 0.0375, 0.0812, 0.8759], ["Cr", "8f", 0.111, 0.4058, 0.081], ["Cr", "8f", 0.228, 0.4208, 0.419], ["Ni", "4e", 0, 0.4182, 0.25], ["Ni", "8f", 0.2494, 0.1654, 0.2502], ["C", "4c", 0.25, 0.25, 0], ["C", "8f", 0.0869, 0.261, 0.4997]], "relaxed_in": "r²SCAN", "starting_structure": "a calculated one from the Open Quantum Materials Database"}, "ground_state": {"method": "r²SCAN", "program": "our DFT code", "energy_above_hull_meV_per_atom": 16, "magnetic_order": "ferromagnetic"}, "run_times": {"this_property": ["Our DFT code, r²SCAN single point with Bader charges (24 atoms, 360 k-points, spin-polarised): 4.9 min on 16 vCPUs (Intel Xeon)."]}}